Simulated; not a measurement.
{"formula": "Li4CuP6O18", "space_group": "P1", "property": "magnetic ordering temperature, exchange couplings and magnons", "method": {"name": "r²SCAN+U (U = 3 eV on Cu) fit to collinear orders' energies, with a classical Monte Carlo", "program": "The DFT code and UppASD 6.0.2", "known_error": "Our tests had too few crystals with such spins to give its error."}, "notes": ["These values belong to the calculated collinear order, which may well not be the real one, and another order would have others.", "The couplings are from the energies of collinear orders, with the relaxed crystal held. 14 runs were made, in cells of up to 58 atoms. The k-meshes have 12 to 18 points.", "Without a U, this fit gave KCuF₃ five times its measured temperature, so with spins on Cu its temperatures may be far too high.", "The Curie–Weiss temperature is much rougher than an ordering temperature, and can have the wrong sign where couplings compete.", "A coupling's neighbours are the number of such pairs that an atom of its first site has, on average.", "With the same couplings, quantum spins S would have mean-field and Curie–Weiss temperatures (S + 1)/S times as large as these classical ones.", "With a U the couplings and magnons may still be too strong. Classical spins order too low, which can hide that in the temperature.", "The remaining notes are on the crystal's structure and ground state.", "In our tests on ten oxides and oxychlorides of divalent Cu, the gap in r²SCAN with a U missed measured ones by 0.4 eV on average, and was from 1.0 too narrow to 0.4 too wide.", "r²SCAN+U can choose the wrong magnetic order, or give one to a crystal that really has none."], "caution": "Some of these results are doubtful; see the notes after them.", "structure": {"cell": {"a": 7.273, "b": 7.503, "c": 8.052, "alpha": 100.55, "beta": 111.88, "gamma": 97.67}, "sites": [["Li", "1a", 0, 0, 0], ["Li", "1a", 0.0227, 0.7363, 0.2797], ["Li", "1a", 0.4887, 0.1087, 0.3372], ["Li", "1a", 0.7033, 0.0014, 0.6572], ["Cu", "1a", 0.2161, 0.6064, 0.5967], ["P", "1a", 0.172, 0.6423, 0.9756], ["P", "1a", 0.17, 0.0007, 0.7026], ["P", "1a", 0.2412, 0.4091, 0.2227], ["P", "1a", 0.4608, 0.3052, 0.7108], ["P", "1a", 0.569, 0.7069, 0.2702], ["P", "1a", 0.5917, 0.1171, 0.9946], ["O", "1a", 0.083, 0.7733, 0.0701], ["O", "1a", 0.0988, 0.6087, 0.7712], ["O", "1a", 0.1359, 0.4423, 0.0199], ["O", "1a", 0.1499, 0.5179, 0.3371], ["O", "1a", 0.1654, 0.8465, 0.5504], ["O", "1a", 0.2226, 0.2067, 0.2061], ["O", "1a", 0.2325, 0.192, 0.6571], ["O", "1a", 0.3562, 0.003, 0.8873], ["O", "1a", 0.4129, 0.7015, 0.063], ["O", "1a", 0.4422, 0.4976, 0.6966], ["O", "1a", 0.473, 0.5073, 0.2904], ["O", "1a", 0.5434, 0.8596, 0.4016], ["O", "1a", 0.5574, 0.2026, 0.6023], ["O", "1a", 0.5694, 0.3069, 0.9245], ["O", "1a", 0.6414, 0.1553, 0.1938], ["O", "1a", 0.7176, 0.0209, 0.9141], ["O", "1a", 0.767, 0.698, 0.2664], ["O", "1a", 0.9886, 1.0011, 0.7446]], "relaxed_in": "r²SCAN+U (U = 3 eV on Cu)", "starting_structure": "a calculated one from the Alexandria database"}, "values": {"curie_temperature_K": 0.068, "mean_field_temperature_K": 0.17, "curie_weiss_temperature_K": 0.17, "model_keeps_the_order": true, "magnon_bandwidth_meV": 0.18, "mean_spins_with_what_they_induce_μB": {"Cu": 1.0}, "chief_couplings": [{"pair": "Cu–Cu", "distance_Å": 7.5, "neighbours": 2, "J_meV": 0.01}, {"pair": "Cu–Cu", "distance_Å": 8.05, "neighbours": 2, "J_meV": 0.02}]}, "ground_state": {"method": "r²SCAN+U", "program": "dft", "energy_above_hull_meV_per_atom": 37, "magnetic_order": "ferromagnetic", "kind_of_order_is_decided_in_this_method": false}, "notes_on_the_results": {"notes": ["They are fitted to E = −Σ J e·e over pairs of unit vectors, so a positive J favours parallel spins. There are 4 couplings, out to 8.6 Å, which take in those of longer bonds. Of the couplings, 2 are too small to tell from none, and taken as none. The fit misses the energies by 0.00 meV per spin, where those energies span 0.04 meV per spin.", "All of one atom's couplings add up to: Cu +0.04 meV.", "In the model this order is stable against every small turn, so no spiral, canting or other order lies lower.", "In one direction its order has next to no stiffness, since its layers or chains are hardly coupled or since couplings cancel, and a lone layer or chain of such spins never quite orders. So the Monte Carlo's figure is only an estimate: the temperature at which the order spreads across the finite sample that was simulated, or across one of its layers. Whether and where the real crystal orders would depend on its anisotropy and on quantum fluctuations, which are left out.", "The magnons are from linear spin-wave theory without anisotropy, and some spins twist almost freely, at least in one direction, so no stiffness is given for the long waves.", "The remaining notes are on the crystal's structure and ground state.", "The crystal's relaxation moved far from the starting structure.", "The magnetic order is undecided, since the lowest states are too close to rank with confidence. The spins lie 7.3 Å or more apart and hardly couple, so they would be paramagnetic at all but the lowest temperatures."]}, "run_times": {"this_property": ["r²SCAN+U single point, 14 runs (58 atoms, spin-polarised): from 19 s (12 k-points) to 90 s (18 k-points) on 16 vCPUs (Intel Xeon), summing to 8.9 min.", "UppASD, classical Heisenberg Monte Carlo temperature scan with the model's ground state and spin waves (1 spin and 2 couplings per cell, supercells of some thousands of spins): 19 s on 16 vCPUs (AMD EPYC).", "Together these used 2.4 vCPU-hours."]}}